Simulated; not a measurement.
{"formula": "Pd5Bi2", "space_group": "C2/m", "property": "electric field gradients and quadrupole couplings", "method": {"name": "r²SCAN", "program": "our DFT code", "known_error": "In our tests on 74 crystals, 83 quadrupole couplings of various elements lay typically 10% from the measured ones, and within 25% four times in five, though small ones can be far off."}, "notes": ["The gradients are for atoms at rest. Vzz is the tensor's principal value of largest size. A coupling is the size of eQVzz/h, for the isotope's tabulated quadrupole moment Q (Stone, IAEA, INDC(NDS)-0833, 2021, and for Bi arXiv:2503.19488). A site's number counts its element's sites in the structure's order. The gradients are calculated with harder PAW data than usual, which can change the gradients at elements other than Bi by about a tenth.", "Spin–orbit coupling is left out, which can move the gradients at and beside Bi. In our tests it moved some heavy elements' by next to nothing, and Bi's in Bi₂Se₃ by over half.", "At Pd1, Pd2, Pd3 and Pd4, a coarser mesh of k-points may change the gradient by up to a quarter, or by 0.04 × 10²¹ V/m² where it is small."], "caution": "Some of these results are doubtful; see the notes after them.", "structure": {"cell": {"a": 14.292, "b": 5.863, "c": 6.785, "beta": 117.19}, "sites": [["Pd", "4g", 0, 0.249, 0], ["Pd", "4i", 0.132, 0, 0.8562], ["Pd", "4i", 0.4041, 0, 0.5883], ["Pd", "8j", 0.2268, 0.2517, 0.2639], ["Bi", "4i", 0.1006, 0, 0.4038], ["Bi", "4i", 0.3704, 0, 0.1445]], "relaxed_in": "r²SCAN", "starting_structure": "a calculated one from the Materials Project"}, "values": {"sites": {"Pd1": {"Vzz_1e21_V_per_m2": 3.38, "asymmetry": 0.62, "isotope": "105Pd", "quadrupole_coupling_size_MHz": 53.9, "highest_NQR_line_MHz": 15.2}, "Pd2": {"Vzz_1e21_V_per_m2": -4.72, "asymmetry": 0.12, "isotope": "105Pd", "quadrupole_coupling_size_MHz": 75.3, "highest_NQR_line_MHz": 22.5}, "Pd3": {"Vzz_1e21_V_per_m2": -1.8, "asymmetry": 0.55, "isotope": "105Pd", "quadrupole_coupling_size_MHz": 28.7, "highest_NQR_line_MHz": 8.18}, "Pd4": {"Vzz_1e21_V_per_m2": 2.18, "asymmetry": 0.8, "isotope": "105Pd", "quadrupole_coupling_size_MHz": 34.8, "highest_NQR_line_MHz": 9.53}, "Bi1": {"Vzz_1e21_V_per_m2": -12.4, "asymmetry": 0.36, "Vzz_axis": "at 71° to its shortest bond (to Pd)", "isotope": "209Bi", "quadrupole_coupling_size_MHz": 127, "highest_NQR_line_MHz": 20.9}, "Bi2": {"Vzz_1e21_V_per_m2": -8.99, "asymmetry": 0.73, "Vzz_axis": "towards a neighbouring Pd", "isotope": "209Bi", "quadrupole_coupling_size_MHz": 91.7, "highest_NQR_line_MHz": 14.6}}}, "ground_state": {"method": "r²SCAN", "program": "our DFT code", "energy_above_hull_meV_per_atom": 0, "magnetic_order": "none"}, "notes_on_the_results": {"notes": ["By Löwdin's projections, Bi1's p orbital along the axis of Vzz holds 1.09 electrons, and the two across it 1.02 each on average; Bi2's p orbital along the axis of Vzz holds 1.06 electrons, and the two across it 1.03 each on average. These counts move charge from anions to cations, so they compare only between sites with like neighbours, and to about 0.03 electron. In our tests an imbalance of under 0.2 electron followed the gradient poorly.", "The gradient at Pd1, Pd2, Pd3 and Pd4 is what is left of large parts that cancel. In our repeats of gradients over 0.3 × 10²¹ V/m² that passed our other checks, our DFT code's and VASP's sizes differed by over a quarter at 3 of 36 sites of Pd and 12 of 55 of Pt.", "The remaining notes are on the crystal's structure and ground state.", "Learned potentials relaxed some other structures of this formula and put them higher, and DFT didn't calculate them, so one may still be lower."]}, "run_times": {"this_property": ["Our DFT code, r²SCAN single point with electric field gradients, 2 runs (14 atoms, 800 eV cutoff): 36 s (360 k-points) and 96 s (784 k-points) on 16 vCPUs (AMD EPYC).", "Our DFT code, r²SCAN single point (14 atoms, 360 k-points): 25 s on 16 vCPUs (AMD EPYC).", "Together these used 42 vCPU-minutes."]}}